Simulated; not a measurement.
{"formula": "PbPdH2F8", "space_group": "C2/m", "property": "Bader charges", "method": {"name": "r²SCAN+rVV10, with Bader's analysis of the density", "program": "our DFT code", "known_error": "In our tests on over 100 crystals, our DFT code's and VASP's mean charges of an element differed by 0.01 e in the median, and by about 0.3 e at most, in perchlorates, where our DFT code's match a calculation with all the electrons."}, "notes": ["Sites are numbered by element in the order of the structure's list, and are given only where an element's atoms differ by 0.05 e or more.", "A Bader charge is not an oxidation state: in a salt it's usually smaller, and in an alloy it also counts how the atoms share the space.", "Our own script averages the atoms' charges, and gives any maximum of the density on a bond between two like atoms of a non-metal or metalloid to those atoms.", "The values leave out spin–orbit coupling.", "The remaining notes are on the crystal's structure and ground state.", "In our tests on compounds of Rh, Ir, Pd, Pt or Au with oxygen or a halogen, the gap in r²SCAN+rVV10 was typically 30 to 50% narrower than HSE06's, which may itself be too wide."], "values": {"mean_charges_e": {"Pb": 1.67, "Pd": 1.89, "H": 0.75, "F": -0.63}, "charges_of_unlike_sites_e": {"F1": -0.58, "F2": -0.78, "F3": -0.59}, "mean_basin_volumes_Å3": {"Pb": 22.6, "Pd": 10.4, "H": 0.8, "F": 14.2}}, "structure": {"cell": {"a": 8.293, "b": 5.266, "c": 7.036, "beta": 102.32}, "sites": [["Pb", "2a", 0, 0, 0], ["Pd", "2c", 0, 0, 0.5], ["H", "4i", 0.2884, 0, 0.7669], ["F", "4i", 0.2359, 0, 0.5647], ["F", "4i", 0.3104, 0, 0.9129], ["F", "8j", -0.0089, 0.2447, 0.2967]], "relaxed_in": "r²SCAN+rVV10", "starting_structure": "a calculated one from the Alexandria database"}, "ground_state": {"method": "r²SCAN+rVV10", "program": "our DFT code", "energy_above_hull_meV_per_atom": 76, "magnetic_order": "none"}, "run_times": {"this_property": ["Our DFT code, r²SCAN+rVV10 single point with Bader charges (12 atoms, 288 k-points): 6 s on 16 vCPUs (AMD EPYC)."]}}